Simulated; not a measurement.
{"formula": "SrCO3", "space_group": "Pnma", "property": "the elastic constants, and the bulk, shear and Young's moduli", "method": {"name": "small strains, starting from the crystal as relaxed in PBEsol", "program": "our DFT code", "run_in": "PBEsol", "as_run": ["Our DFT code strained the relaxed crystal, in PBEsol."], "by_quantity": ["bulk modulus: PBEsol, Hill's mean"], "in_general": "The cell is strained slightly along each independent direction, its atoms are relaxed, and the elastic constants are read from the stresses, in the ground state's own method and magnetic order. The moduli are Hill's means for a dense polycrystal at 0 K. They say how a perfect crystal gives at first, and nothing of when it yields or breaks. Our DFT code, VASP or ABINIT gives the forces and stresses, and our own scripts fit the constants to them. Outside our DFT code they also relax the atoms, and they correct VASP's stress for its cutoff."}, "notes": ["Our DFT code strained the relaxed crystal, in PBEsol."], "structure": {"cell": {"a": 5.958, "b": 5.09, "c": 8.389}, "sites": [["Sr", "4c", 0.2437, 0.25, 0.0837], ["C", "4c", 0.0865, 0.25, 0.7417], ["O", "4c", 0.0959, 0.25, 0.5881], ["O", "8d", 0.0874, 0.0304, 0.819]], "relaxed_in": "PBEsol", "starting_structure": "a measured one from the Crystallography Open Database"}, "values": {"bulk_modulus_in_GPa": 63, "shear_modulus_in_GPa": 32, "Young's_modulus_in_GPa": 82}, "notes_on_the_results": {"notes": ["Elastic constants in GPa (atoms relaxed under strains of about 1%, x along a and y in the plane of a and b): C₁₁ = 74.6, C₁₂ = 33.6, C₁₃ = 43.6, C₂₂ = 152, C₂₃ = 54.9, C₃₃ = 107, C₄₄ = 37.5, C₅₅ = 34.3, C₆₆ = 26.1.", "A polycrystal, by Hill's mean: bulk modulus 63.3 GPa, shear modulus 31.9 GPa, Young's modulus 81.9 GPa, Poisson's ratio 0.28."]}, "run_times": {"this_calculation": ["Our DFT code, PBEsol relaxation in a fixed cell for the elastic constants, 6 runs (20 atoms, 72 k-points): from 9 s (6 steps) to 21 s (7 steps) on 16 vCPUs (AMD EPYC), summing to 82 s.", "Our DFT code, PBEsol relaxation in a fixed cell for the elastic constants (20 atoms, 72 k-points, 1 step): 4 s on 4 vCPUs (AMD EPYC).", "Together these used 22 vCPU-minutes."]}}